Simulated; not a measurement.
{"formula": "Ti2MnPdSb2", "space_group": "R3m", "property": "orbital make-up of the electronic states", "method": {"name": "r²SCAN, with Löwdin's projections of the states", "program": "our DFT code", "known_error": "In our tests on 61 crystals, our DFT code and VASP agreed within 0.05 eV on a centre and 1 point on a share nine times in ten, but another choice of orbitals often changes a share by 10 to 60% of itself, and typically moves a centre by 0.1 eV, or by 0.3 for an early metal's d and 0.7 for a metal's p."}, "notes": ["Our DFT code projects the states on free atoms' orbitals, made orthogonal by Löwdin's method, and our own script averages over energy, so counts and shares are approximate.", "A shell's centre is the mean energy of the middle 80% of its filled states, over all its element's atoms, and its marks are the means around their 10% and 90% points. Its count includes its share of the bonds, so a formally empty shell has one too.", "Energies are from the Fermi level, and states are counted down to −12 eV, or −17 for Ti 3d, Sb 5s and Sb 5p. A shell may have gaps between its marks, so its centre is a mean and needn't be a level. Weight in a distant band can pull a mark far out, and the centre too.", "Densities of states are of both spins, and are converged to about 5%, except beside narrow peaks and in dips. Those at the Fermi level are averaged over about 0.1 eV, so beside a steep edge they take in its tail.", "The rest of the states lies in shells that aren't named, such as most elements' outer s, or in no orbital, as between the atoms. Most metals' empty p shells aren't projected on, so their neighbours' counts and shares take in part of that weight.", "These states are calculated without spin–orbit coupling, which would split Sb 5p.", "The remaining notes are on the crystal's structure and ground state.", "r²SCAN can give a metal moments that are too large, or that the real one lacks, and can choose the wrong order."], "values": {"filled_shells": {"Ti 3d": {"electrons_per_atom": 2.9, "centre_eV": -1.68, "lower_mark_eV": -4.8, "upper_mark_eV": -0.5}, "Mn 3d": {"electrons_per_atom": 5.9, "centre_eV": -2.02, "lower_mark_eV": -3.7, "upper_mark_eV": -0.7}, "Pd 4d": {"electrons_per_atom": 9.3, "centre_eV": -4.38, "lower_mark_eV": -5.5, "upper_mark_eV": -2.7}, "Sb 5s": {"electrons_per_atom": 1.6, "centre_eV": -10.33, "lower_mark_eV": -11.0, "upper_mark_eV": -6.9}, "Sb 5p": {"electrons_per_atom": 3.8, "centre_eV": -3.67, "lower_mark_eV": -5.7, "upper_mark_eV": -1.4}}, "states_at_the_fermi_level_per_eV_per_atom": 0.36, "mean_states_per_eV_per_atom_in_ranges_from_the_fermi_level": {"−1.5 to 0 eV": 0.75, "−0.3 to 0 eV": 0.34, "0 to 0.3 eV": 0.29, "0 to 1.5 eV": 0.77}, "shares_at_the_fermi_level_percent": {"Ti 3d": 52, "Mn 3d": 30, "Sb 5p": 6, "Pd 4d": 3, "the rest": 9}, "states_at_the_fermi_level_per_eV_per_atom_of_its_element": {"Ti 3d": 0.57, "Mn 3d": 0.66, "Pd 4d": 0.06, "Sb 5s": 0.003, "Sb 5p": 0.065}}, "structure": {"cell": {"a": 4.338, "c": 21.234}, "sites": [["Ti", "3a", 0, 0, 0], ["Ti", "3a", 0, 0, 0.4941], ["Mn", "3a", 0, 0, 0.1204], ["Pd", "3a", 0, 0, 0.6239], ["Sb", "3a", 0, 0, 0.2428], ["Sb", "3a", 0, 0, 0.7504]], "relaxed_in": "r²SCAN", "starting_structure": "a calculated one, made by putting other elements into a structure from the Materials Project or the Crystallography Open Database and relaxing it with the learned potential PET-OMat"}, "ground_state": {"method": "r²SCAN", "program": "our DFT code", "energy_above_hull_meV_per_atom": 30, "magnetic_order": "antiferromagnetic"}, "notes_on_the_results": {"notes": ["Within 1.5 eV of the Fermi level the density of states, per eV and atom and averaged over about 0.1 eV, is highest (1.62) at −0.75 eV. It stays above half of that from −0.97 to −0.58 eV. Within 1.5 eV of the Fermi level it is lowest (0.17) at +0.50 eV."]}, "run_times": {"this_property": ["Our DFT code, r²SCAN single point with density of states (12 atoms, 10×10×10 k-mesh, 18×18×18 k-mesh for the density of states, spin-polarised): 3.4 min on 16 vCPUs (AMD EPYC)."]}}